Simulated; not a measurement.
{"formula": "Hf3Zr3MnBi2", "space_group": "P-62m", "property": "Bader charges", "method": {"name": "r²SCAN, with Bader's analysis of the density", "program": "our DFT code", "known_error": "In our tests on over 100 crystals, our DFT code's and VASP's mean charges of an element differed by 0.01 e in the median, and by about 0.3 e at most, in perchlorates, where our DFT code's match a calculation with all the electrons."}, "notes": ["A Bader charge is not an oxidation state: in a salt it's usually smaller, and in an alloy it also counts how the atoms share the space.", "Our own script averages the atoms' charges, and gives any maximum of the density on a bond between two like atoms of a non-metal or metalloid to those atoms.", "Electrons between the atoms, as in an electride, count as an atom's unless the density has a maximum there.", "The values leave out spin–orbit coupling.", "The remaining notes are on the crystal's structure and ground state.", "r²SCAN can give a metal moments that are too large, or that the real one lacks, and can choose the wrong order."], "values": {"mean_charges_e": {"Hf": 0.77, "Zr": 1.04, "Mn": -2.02, "Bi": -1.7}, "mean_basin_volumes_Å3": {"Hf": 19.1, "Zr": 18.4, "Mn": 22.6, "Bi": 32.4}}, "structure": {"cell": {"a": 7.791, "c": 3.806}, "sites": [["Hf", "3f", 0.2348, 0, 0], ["Zr", "3g", 0.6083, 0, 0.5], ["Mn", "1b", 0, 0, 0.5], ["Bi", "2c", "1/3", "2/3", 0]], "relaxed_in": "r²SCAN", "starting_structure": "a calculated one from the Open Quantum Materials Database"}, "ground_state": {"method": "r²SCAN", "program": "our DFT code", "energy_above_hull_meV_per_atom": 0, "magnetic_order": "antiferromagnetic"}, "run_times": {"this_property": ["Our DFT code, r²SCAN single point with Bader charges (18 atoms, 312 k-points, spin-polarised): 2.7 min on 16 vCPUs (AMD EPYC)."]}}